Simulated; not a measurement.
{"material": "amorphous Mg₀.₇Lu₀.₃O₁.₁₅ on GaN", "family": "amorphous insulators on GaN and silicon carbide", "design": {"channel": "GaN", "host": "Mg", "guest": "Lu", "share": 0.3, "nitrogen": 0}, "what": "one cell of amorphous Mg₀.₇Lu₀.₃O₁.₁₅", "formula": "Lu16Mg38O62", "method": "Quenched from the melt with the learned potential PET-MAD, which also gave the vibrations, and relaxed with its cell in r²SCAN (our DFT code). The gap with vibrations is from one snapshot, so its difference from the gap at rest is noisy. A gap is at Γ. It passes over one filled level for every 20 anions, and up to as many empty ones that are spread over fewer than ten atoms. The optical permittivity is from r²SCAN in VASP.", "check_against_measurements": {"summary": "Barriers for holes were compared with 18 photoemission values from three groups, mostly of simple oxides on GaN. A change of insulator within one group's values was 0.63 eV off, against 1.03 eV for predicting no change, but among the metal oxides alone it was hardly better than predicting no change. Barriers for electrons failed the same check (1.6 eV off, no better than no change), and oxynitrides, the interface's own dipole and the other properties are unchecked.", "properties": {"barrier for holes": {"bar": "missed, with an error in a change of 0.63 eV, where 0.5 was allowed and predicting no change gives 1.03", "least_change_taken_as_resolved": "0.65 eV"}}, "failed": {"barrier for electrons": "an error in a change of 1.63 eV, against a bar of 0.50 and 1.60 for predicting no change"}}, "known_limit": "Against 12 measured cases on GaN and SiC, ten of this method's conduction edges were within about 0.8 eV, as often high as low. MgO's was about 3 eV too low, and that of an oxide of Al and Ti 1.5 eV too high. So a change in the barrier for electrons between insulators was no better than predicting none.", "caveats": ["By our own rule, a cell is partly crystallised if its cations' strongest Bragg peak is over half a perfect crystal's. Glassy ones have 0.15 to 0.4 of it, and some lie between.", "The hybrid's gaps of these glasses can miss those of real films by about 2 eV either way. Silica's is 9.9 eV against a measured 8.9 (Afanas'ev and Stesmans, 2000), and MgO's barriers on GaN are 2.3 eV for holes and 0.1 for electrons, against a measured 1.2 and 2.8 (Supardan and colleagues, 2019)."], "quench_ps": 13.8, "partly_crystallised": false, "density_g_cm3": 5.59, "optical_permittivity_zz": 3.263, "gap_ev": {"r2scan": 3.674, "hse06": 4.712, "dielectric_dependent_pbe0": 5.975, "dielectric_dependent_pbe0_with_vibrations": 5.631}, "cations": {"Lu": {"anions_around": 6.375, "median_bond_angstrom": 2.256}, "Mg": {"anions_around": 4.553, "median_bond_angstrom": 2.015}}, "largest_force_left_ev_angstrom": 0.047, "structure_from_learned_potential": {"lattice_angstrom": [[11.214, 0.0, 0.0], [0.0, 11.214, 0.0], [0.0, 0.0, 11.214]], "sites_fractional": [["O", 0.3855, 0.1067, 0.2679], ["O", 0.8187, 0.5141, 0.4215], ["Mg", 0.1591, 0.8356, 0.9731], ["Mg", 0.9538, 0.928, 0.9319], ["Lu", 0.3227, 0.1684, 0.6351], ["O", 0.5658, 0.6566, 0.3697], ["O", 0.0753, 0.0984, 0.4943], ["Lu", 0.4711, 0.2415, 0.3752], ["Mg", 0.7657, 0.9072, 0.5254], ["Lu", 0.1196, 0.0786, 0.1235], ["O", 0.5854, 0.613, 0.6408], ["Lu", 0.2793, 0.5743, 0.1664], ["Mg", 0.772, 0.2734, 0.6354], ["O", 0.0954, 0.5299, 0.2151], ["Lu", 0.6044, 0.742, 0.1913], ["O", 0.0707, 0.8516, 0.8255], ["Lu", 0.6403, 0.5371, 0.8082], ["Mg", 0.503, 0.8769, 0.8039], ["Mg", 0.9893, 0.6659, 0.1552], ["Mg", 0.5521, 0.0399, 0.6047], ["O", 0.2657, 0.9641, 0.0443], ["O", 0.4632, 0.605, 0.1661], ["O", 0.9053, 0.3909, 0.6718], ["O", 0.0838, 0.4334, 0.4685], ["Mg", 0.537, 0.5167, 0.038], ["Mg", 0.3834, 0.6772, 0.393], ["O", 0.5152, 0.9622, 0.9571], ["O", 0.4058, 0.2483, 0.806], ["O", 0.1827, 0.3148, 0.6972], ["O", 0.4096, 0.7677, 0.5342], ["O", 0.9294, 0.5618, 0.0183], ["Lu", 0.2989, 0.4144, 0.8245], ["O", 0.3747, 0.4699, 0.6513], ["Mg", 0.6802, 0.9903, 0.0098], ["Mg", 0.7728, 0.4807, 0.0753], ["O", 0.8527, 0.2422, 0.4738], ["Mg", 0.125, 0.7211, 0.7124], ["Mg", 0.6255, 0.2667, 0.1126], ["O", 0.6438, 0.1963, 0.2797], ["O", 0.9933, 0.6278, 0.6455], ["O", 0.757, 0.7335, 0.5131], ["O", 0.9796, 0.0956, 0.9745], ["O", 0.2527, 0.7165, 0.0485], ["O", 0.2567, 0.4351, 0.0298], ["Mg", 0.4324, 0.9523, 0.3784], ["Lu", 0.8882, 0.8926, 0.2225], ["Mg", 0.278, 0.8473, 0.1844], ["O", 0.8721, 0.3426, 0.1622], ["O", 0.3598, 0.7711, 0.7744], ["O", 0.0076, 0.8359, 0.0752], ["O", 0.1557, 0.8368, 0.5791], ["Mg", 0.8686, 0.1945, 0.8618], ["Mg", 0.2251, 0.1005, 0.3871], ["Mg", 0.3178, 0.6582, 0.8994], ["Mg", 0.8423, 0.6779, 0.3723], ["O", 0.168, 0.9683, 0.28], ["Mg", 0.5187, 0.4935, 0.2942], ["O", 0.9724, 0.1514, 0.7263], ["Mg", 0.8081, 0.7105, 0.962], ["O", 0.1757, 0.5772, 0.8142], ["O", 0.9886, 0.3346, 0.9102], ["Lu", 0.3456, 0.0731, 0.8934], ["Lu", 0.7626, 0.3514, 0.334], ["O", 0.0019, 0.7384, 0.341], ["Lu", 0.5927, 0.2411, 0.8573], ["O", 0.2795, 0.2656, 0.4615], ["O", 0.4512, 0.8674, 0.2257], ["O", 0.6632, 0.6356, 0.0164], ["O", 0.4811, 0.1867, 0.0378], ["O", 0.4484, 0.5413, 0.882], ["O", 0.7243, 0.1401, 0.7514], ["O", 0.5061, 0.205, 0.5634], ["Mg", 0.208, 0.3705, 0.3362], ["O", 0.6469, 0.3945, 0.9597], ["Mg", 0.4148, 0.6403, 0.6634], ["Mg", 0.9409, 0.5011, 0.542], ["Mg", 0.1238, 0.6008, 0.3749], ["Mg", 0.9363, 0.108, 0.3899], ["O", 0.3306, 0.0185, 0.5024], ["O", 0.8791, 0.9035, 0.6575], ["Lu", 0.9753, 0.5096, 0.8138], ["Mg", 0.2455, 0.4291, 0.5489], ["O", 0.5854, 0.4074, 0.4385], ["Lu", 0.3257, 0.2736, 0.1097], ["O", 0.645, 0.4314, 0.1897], ["Lu", 0.0457, 0.3952, 0.0866], ["O", 0.8113, 0.626, 0.8063], ["O", 0.9461, 0.0818, 0.2166], ["O", 0.5944, 0.9575, 0.4514], ["Lu", 0.0316, 0.2666, 0.5836], ["Mg", 0.5824, 0.7751, 0.5402], ["O", 0.7883, 0.888, 0.9169], ["Mg", 0.1003, 0.1966, 0.8457], ["O", 0.2035, 0.0696, 0.7594], ["O", 0.6451, 0.3698, 0.7155], ["Mg", 0.8517, 0.7275, 0.6663], ["O", 0.2884, 0.5262, 0.3996], ["O", 0.3913, 0.374, 0.2539], ["Mg", 0.759, 0.9669, 0.7624], ["O", 0.4259, 0.0131, 0.7229], ["Mg", 0.6638, 0.5652, 0.4902], ["Mg", 0.449, 0.0136, 0.1226], ["Mg", 0.5174, 0.38, 0.6012], ["O", 0.8334, 0.9719, 0.3873], ["Mg", 0.6815, 0.0307, 0.3176], ["Mg", 0.321, 0.8883, 0.626], ["Lu", 0.0552, 0.9819, 0.6636], ["O", 0.7317, 0.1637, 0.9986], ["O", 0.6988, 0.9332, 0.1725], ["O", 0.6303, 0.8907, 0.677], ["Mg", 0.1352, 0.844, 0.4005], ["O", 0.1523, 0.2575, 0.2087], ["O", 0.8078, 0.7119, 0.2041], ["O", 0.2413, 0.7294, 0.3069], ["O", 0.2137, 0.191, 0.9792], ["Mg", 0.8709, 0.177, 0.0998]]}, "structure_after_r2scan": {"lattice_angstrom": [[11.276, -0.008, 0.051], [-0.008, 11.178, 0.028], [0.051, 0.028, 11.114]], "sites_fractional": [["O", 0.3692, 0.1283, 0.2512], ["O", 0.8163, 0.5117, 0.4208], ["Mg", 0.1623, 0.8358, 0.9713], ["Mg", 0.9569, 0.9285, 0.9316], ["Lu", 0.3231, 0.1657, 0.6298], ["O", 0.5679, 0.6588, 0.3694], ["O", 0.0753, 0.0976, 0.493], ["Lu", 0.4669, 0.2449, 0.3718], ["Mg", 0.7694, 0.9059, 0.5267], ["Lu", 0.1205, 0.0804, 0.1215], ["O", 0.5807, 0.6132, 0.6413], ["Lu", 0.2803, 0.5722, 0.169], ["Mg", 0.7663, 0.2744, 0.6286], ["O", 0.0957, 0.5286, 0.2205], ["Lu", 0.6055, 0.7457, 0.1899], ["O", 0.0713, 0.8484, 0.8239], ["Lu", 0.6387, 0.5394, 0.8107], ["Mg", 0.5029, 0.8737, 0.8084], ["Mg", 0.9937, 0.6667, 0.155], ["Mg", 0.5684, 0.0495, 0.62], ["O", 0.2663, 0.9656, 0.0415], ["O", 0.4626, 0.6121, 0.1673], ["O", 0.9009, 0.3855, 0.6738], ["O", 0.0803, 0.4294, 0.4718], ["Mg", 0.5382, 0.5165, 0.0422], ["Mg", 0.3842, 0.6766, 0.392], ["O", 0.5156, 0.9629, 0.9612], ["O", 0.408, 0.2477, 0.7997], ["O", 0.1803, 0.3101, 0.6976], ["O", 0.4151, 0.778, 0.5279], ["O", 0.9317, 0.5633, 0.018], ["Lu", 0.2953, 0.4068, 0.8288], ["O", 0.3713, 0.4692, 0.6536], ["Mg", 0.6802, 0.99, 0.0115], ["Mg", 0.775, 0.4824, 0.0742], ["O", 0.8508, 0.2413, 0.4695], ["Mg", 0.1239, 0.7172, 0.7107], ["Mg", 0.6287, 0.2691, 0.1082], ["O", 0.6399, 0.195, 0.2767], ["O", 0.9932, 0.6246, 0.6428], ["O", 0.7585, 0.7313, 0.5151], ["O", 0.9834, 0.0968, 0.9725], ["O", 0.2529, 0.7157, 0.0492], ["O", 0.2477, 0.4375, 0.0308], ["Mg", 0.4395, 0.9262, 0.4051], ["Lu", 0.8896, 0.892, 0.2222], ["Mg", 0.2805, 0.8499, 0.1848], ["O", 0.8691, 0.3415, 0.1601], ["O", 0.3602, 0.7677, 0.7745], ["O", 0.0118, 0.8376, 0.0753], ["O", 0.1582, 0.8325, 0.577], ["Mg", 0.8715, 0.2012, 0.8596], ["Mg", 0.2274, 0.1008, 0.38], ["Mg", 0.3154, 0.6517, 0.8999], ["Mg", 0.8421, 0.6764, 0.3712], ["O", 0.1658, 0.969, 0.2762], ["Mg", 0.5215, 0.4978, 0.2937], ["O", 0.97, 0.1449, 0.7269], ["Mg", 0.8093, 0.7108, 0.9642], ["O", 0.1737, 0.5731, 0.812], ["O", 0.9904, 0.3352, 0.9093], ["Lu", 0.3485, 0.0741, 0.892], ["Lu", 0.7604, 0.3502, 0.3315], ["O", 0.001, 0.7397, 0.34], ["Lu", 0.592, 0.2428, 0.8543], ["O", 0.2789, 0.2673, 0.4595], ["O", 0.4526, 0.8763, 0.2348], ["O", 0.6605, 0.6388, 0.0131], ["O", 0.4834, 0.1935, 0.0336], ["O", 0.4466, 0.5345, 0.8868], ["O", 0.7102, 0.1333, 0.7357], ["O", 0.5041, 0.2056, 0.5597], ["Mg", 0.1993, 0.3731, 0.3379], ["O", 0.6515, 0.395, 0.9581], ["Mg", 0.4116, 0.6397, 0.6605], ["Mg", 0.9365, 0.497, 0.5421], ["Mg", 0.1234, 0.6044, 0.3798], ["Mg", 0.9377, 0.108, 0.3872], ["O", 0.327, 0.018, 0.4979], ["O", 0.8819, 0.9012, 0.6585], ["Lu", 0.9754, 0.5089, 0.8144], ["Mg", 0.2417, 0.4279, 0.5531], ["O", 0.5839, 0.4075, 0.4369], ["Lu", 0.3261, 0.273, 0.1133], ["O", 0.6445, 0.4343, 0.1878], ["Lu", 0.0486, 0.3956, 0.0868], ["O", 0.8114, 0.6244, 0.8069], ["O", 0.9465, 0.081, 0.2133], ["O", 0.6014, 0.9598, 0.4633], ["Lu", 0.0296, 0.2636, 0.5843], ["Mg", 0.5876, 0.7752, 0.5516], ["O", 0.7922, 0.8888, 0.9216], ["Mg", 0.1012, 0.1916, 0.8438], ["O", 0.2053, 0.063, 0.7568], ["O", 0.6439, 0.3723, 0.7135], ["Mg", 0.8539, 0.7256, 0.6666], ["O", 0.2844, 0.5294, 0.4076], ["O", 0.3888, 0.3862, 0.25], ["Mg", 0.7624, 0.9641, 0.7653], ["O", 0.4292, 0.0102, 0.7217], ["Mg", 0.6622, 0.5653, 0.4902], ["Mg", 0.4486, 0.0203, 0.1275], ["Mg", 0.514, 0.3803, 0.6026], ["O", 0.8357, 0.9714, 0.3874], ["Mg", 0.6817, 0.0305, 0.3217], ["Mg", 0.3198, 0.8903, 0.6306], ["Lu", 0.0569, 0.9786, 0.661], ["O", 0.735, 0.1629, 0.9908], ["O", 0.7, 0.9332, 0.1752], ["O", 0.6336, 0.8835, 0.6881], ["Mg", 0.1356, 0.846, 0.3985], ["O", 0.1459, 0.2597, 0.2079], ["O", 0.8071, 0.711, 0.2017], ["O", 0.2423, 0.731, 0.308], ["O", 0.2178, 0.1966, 0.9738], ["Mg", 0.8719, 0.1767, 0.0968]]}, "run_times": ["r²SCAN and HSE06 on the channel's crystal in our DFT code (4 atoms): 11 s on 16 vCPUs (Intel Xeon).", "melt, quench and vibrations of the glass with PET-MAD, 6 runs (116 atoms): 1,677 to 2,597 s each on 4 vCPUs (AMD EPYC).", "r²SCAN relaxation of the glass in our DFT code, 6 runs (116 atoms): 289 to 1,128 s each on 16 vCPUs (Intel Xeon).", "levels of the glass in our DFT code, once with HSE06 and twice with dielectric-dependent PBE0, 6 runs (116 atoms): 682 to 1,073 s each on 16 vCPUs (Intel Xeon).", "melt and quench of the insulator on the channel with PET-MAD, 10 runs (306 atoms): 702 to 1,964 s each on 16 vCPUs (AMD EPYC, Intel Xeon).", "r²SCAN relaxation of the stack in our DFT code, 10 runs (396 atoms): 523 to 1,174 s each on 16 vCPUs (Intel Xeon)."]}